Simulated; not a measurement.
{"title": "Al in place of Ga, by its depth in H-covered GaN(000-1)", "sort": "surface segregation", "process": "epitaxy on GaN from the vapour, or its doping, pretreatment or contamination", "equation": "Al (deep) + Ga (shallow) → Al (shallow) + Ga (deep)", "surface": "H-covered GaN(000-1): the face that ends in N. Three top atoms in four bear H.", "series": [{"series": "surface segregation, as the face changes (dopant: Al; its sublattice: cation sites; crystal: GaN; cover: H)", "what_changes": "the face", "here": "(000-1), with one top atom in four uncovered"}, {"series": "surface segregation, as the dopant changes (its sublattice: cation sites; crystal: GaN; face: (000-1); cover: H; with one top atom in four uncovered)", "what_changes": "the dopant", "here": "Al"}], "method": {"slab": "The slab has 10 atomic layers, and was built at the bulk's r²SCAN+rVV10 lattice constants. Its lowest two layers are held, as is the underside's ending of H on three dangling bonds in four and NH₃ on the fourth. The top's reconstruction and cover were chosen, and weren't tested against others. The dopant was relaxed from the lattice's sites. No other form, such as an interstitial, was searched for. For this record DFT relaxed all but the 45 held atoms of the slab's 150 (AlGa₅₉N₆₃H₂₇), in a periodic cell of 11.01 by 11.01 Å at 120° (1.05 nm²) that is 27.5 Å high.", "dft": "Plane-wave PAW DFT in our DFT code, with a cutoff of 510 eV (around which the plane waves fade out), a 2×2 mesh of k-points shifted from Γ by 0.5 and 0.5 of a step, Gaussian smearing of 0.02 eV and a dipole correction. Structures were converged on r²SCAN+rVV10's own forces, to 0.03 eV/Å unless a doubt says otherwise, by our optimiser, in which a learned potential only chooses the next point. Each energy is then a single point with a search for lower electronic states, magnetic ones included. The values in HSE06-D3(BJ), rev-vdW-DF2, RPBE and ωB97M-V are such single points on r²SCAN+rVV10's structures, and not those methods' own minima or saddles. RPBE has no dispersion term, so can put a state that dispersion binds, as it does a large adsorbed molecule, far too high.", "search": "Each slab was relaxed by DFT from the built lattice, with no search for rebuilt forms, so a lower form may exist."}, "known_errors": ["This sort of step missed our check against measurements. Against 6 measured segregation enthalpies on Si(001) and Ge(001), r²SCAN+rVV10 was off by 0.29 eV on average (53% of their mean size), and too low in 4. On the same structures the error was 0.30 eV (53%) in HSE06-D3(BJ), 0.26 eV (47%) in rev-vdW-DF2, 0.28 eV (51%) in RPBE. Of 9 differences over 0.3 eV between those cases, r²SCAN+rVV10 had the right sign in 8, and was off by 0.39 eV (72%) on average. The references are all one laboratory's, from growth that may not have reached equilibrium, and no compound was checked.", "On our structures, mostly of non-metals, VASP's single points repeated 133 of r²SCAN+rVV10's barriers to 0.008 eV on average (1% of their mean size), and 159 reaction energies to 0.012 eV (1%). A finer k-mesh moved such values by under 0.01 eV on average (under 1%), and by 0.17 eV at most.", "Segregation energies can depend more on the k-mesh than that average, where the dopant gives a carrier. A dopant can also give its carrier to the surface's own states, and its energy then needn't have levelled off by the deep reference's layer.", "Energies are electronic ones, extrapolated to no smearing, with no zero-point, thermal or entropy terms and no spin–orbit coupling. They hold for this slab and coverage, and the slab's size wasn't varied for this case."], "values": [{"quantity": "segregation energy to the second atomic layer", "definition": "The neutral slab's energy with the Al atom there, less that with it in the sixth atomic layer, so it's negative where the shallower site is favoured. There is one Al atom to 105 Å² of the face, so neither state is the dilute bulk's. Where a layer has several such sites, the lowest counts.", "eV": {"r²SCAN+rVV10": -0.03, "HSE06-D3(BJ)": 0.0, "rev-vdW-DF2": -0.01, "RPBE": 0.0, "ωB97M-V": -0.02}, "agreement": "The slab's 4 methods with dispersion span 0.03 eV."}, {"quantity": "segregation energy to the fourth atomic layer", "definition": "As for the value before, at this site.", "eV": {"r²SCAN+rVV10": 0.0, "HSE06-D3(BJ)": 0.0, "rev-vdW-DF2": 0.0, "RPBE": 0.0, "ωB97M-V": 0.0}, "agreement": "The slab's 4 methods with dispersion span 0.00 eV."}], "states": {"about": "All of these are r²SCAN+rVV10's, unless a key names another method. An atom's number is its place in the cell, and a bonded neighbour is any atom within about 1.3 times the sum of the covalent radii, which at a saddle can be a mere contact. A slab's gap and edges are those of the whole thin slab at its k-points, surface states and underside included, so they aren't the material's own. Those points omit Γ, so they can overstate even the slab's gap, and serve only to compare states. The dipole is the whole cell's, and is positive where its positive end is on top.", "each": [{"state": "Al in the second atomic layer", "formula": "AlGa₅₉N₆₃H₂₇", "forms_relaxed_by_dft": 2, "bonded_neighbours_Å": {"Al15": "N1 1.82, N27 1.90, N5 1.91, N3 1.91"}, "bader_charges_e": {"Al15": 2.5}, "gap_eV": {"r²SCAN+rVV10": 3.05, "HSE06-D3(BJ)": 3.76}, "band_edges_from_the_vacuum_eV": {"r²SCAN+rVV10": {"highest_filled": -4.39, "lowest_empty": -1.34}, "HSE06-D3(BJ)": {"highest_filled": -4.85, "lowest_empty": -1.09}}, "dipole_e_Å": 0.2, "positions_Å": "N1 1.81 0.05 19.22; N3 -0.87 1.59 19.20; N5 1.81 3.14 19.20; Al15 0.95 1.53 18.62; N27 0.91 1.60 16.73"}, {"state": "Al in the fourth atomic layer", "formula": "AlGa₅₉N₆₃H₂₇", "forms_relaxed_by_dft": 2, "bonded_neighbours_Å": {"Al41": "N31 1.89, N27 1.89, N53 1.89, N30 1.90"}, "bader_charges_e": {"Al41": 2.5}, "gap_eV": {"r²SCAN+rVV10": 3.06, "HSE06-D3(BJ)": 3.76}, "band_edges_from_the_vacuum_eV": {"r²SCAN+rVV10": {"highest_filled": -4.41, "lowest_empty": -1.36}, "HSE06-D3(BJ)": {"highest_filled": -4.87, "lowest_empty": -1.1}}, "dipole_e_Å": 0.19, "positions_Å": "N27 0.94 1.64 16.66; N30 3.62 3.18 16.66; N31 0.94 4.72 16.67; Al41 1.83 3.18 16.03; N53 1.83 3.18 14.14"}, {"state": "Al in the sixth atomic layer", "formula": "AlGa₅₉N₆₃H₂₇", "forms_relaxed_by_dft": 2, "bonded_neighbours_Å": {"Al66": "N53 1.89, N56 1.89, N52 1.89, N78 1.89"}, "bader_charges_e": {"Al66": 2.5}, "gap_eV": {"r²SCAN+rVV10": 3.06, "HSE06-D3(BJ)": 3.77}, "band_edges_from_the_vacuum_eV": {"r²SCAN+rVV10": {"highest_filled": -4.42, "lowest_empty": -1.36}, "HSE06-D3(BJ)": {"highest_filled": -4.88, "lowest_empty": -1.11}}, "dipole_e_Å": 0.19, "positions_Å": "N52 4.56 1.63 14.07; N53 1.88 3.18 14.07; N56 4.56 4.72 14.07; Al66 3.67 3.18 13.44; N78 3.67 3.18 11.55"}]}, "run_times": ["r²SCAN+rVV10 relaxation in our DFT code, with the learned potential PET-MAD choosing the steps, 6 runs (150 atoms): 134 to 292 s each on 16 vCPUs (AMD EPYC 9755, Intel Xeon 6975P-C, Intel Xeon Platinum 8259CL, Intel Xeon Platinum 8488C).", "r²SCAN+rVV10 single point in our DFT code, with a search for lower electronic states, 6 runs (150 atoms): 231 to 470 s each on 16 vCPUs (Intel Xeon).", "rev-vdW-DF2 single point in our DFT code, with a search for lower electronic states, 3 runs (150 atoms): 131 to 374 s each on 16 vCPUs (Intel Xeon).", "RPBE single point in our DFT code, with a search for lower electronic states, 3 runs (150 atoms): 145 to 294 s each on 16 vCPUs (Intel Xeon).", "HSE06-D3(BJ) single point in our DFT code, with a search for lower electronic states, 3 runs (150 atoms): 932 to 2,548 s each on 16 vCPUs (Intel Xeon).", "ωB97M-V single point in our DFT code, with a search for lower electronic states, 3 runs (150 atoms): 2,490 to 6,519 s each on 16 vCPUs (AMD EPYC, AMD EPYC 9755, Intel Xeon)."]}